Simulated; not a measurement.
{"property": "binding of a point defect to a dislocation", "host": "InP", "host_structure": "zinc-blende", "dislocation": "90° Shockley partial", "burgers_vector": "1/6⟨112⟩, 2.41 Å long", "line": "⟨110⟩", "glide_plane": "{111}", "core": "In core", "form": "glide set, with the double-period reconstruction", "defect": "N in place of P", "series": ["Substitutes for P, and its vacancy, at the 90° Shockley partial (In core; double period) in InP, by defect", "N in place of P at the dislocations of InP, by dislocation"], "definition": "The defect's energy in the perfect crystal less that at its best place found at the core, each over the same cell without it, so that a positive value means attraction. The defect is defined by the atoms added and removed, and may take any shape. The main value has the Fermi level 64% of the way up each method's own gap, which is about as near to the middle as the clean cores stay neutral in HSE06, and on each side the charge that HSE06 makes stable there, among those found. The cores' own bands keep their filling.", "cell": "A periodic cell of 576 atoms, 16.7 Å long along the line, has two straight dislocations of opposite sign, joined by a ribbon of intrinsic stacking fault. Each lies 20 Å from the nearest other, and the cell was strained to cancel its mean stress, except along the line. The two cores are chemically unlike, and can carry opposite charges, which shifts each one's electrostatic potential. One dislocation takes the defect.", "method": "Plane-wave PAW DFT in our DFT code, at 0 K, with no vibrations or spin–orbit coupling. Every run has a cutoff of 330 eV (the middle of its fade, and below the program's default for many elements) and Gaussian smearing of 0.01 eV. r²SCAN relaxed the structures, at its own lattice. The values in HSE06 and a dielectric-dependent r²SCAN hybrid (10.3% exact exchange, which is 1/ε∞ in r²SCAN) are single points on those. Each supercell's energy follows our DFT code's search for lower electronic states, magnetic ones included. The reference is a perfect supercell of 576 atoms with the same length along the line. Forces are under 0.02 eV/Å, at the k-point (¼, ¼, ¼). Charged cells have Kumagai and Oba's correction, with r²SCAN's static permittivity (a mean of 12.7), and the two cells are aligned by the potential at the atoms farthest from the cores. A charge counts only where our own test finds its carriers bound to the defect, and not spread through the cell or along a core. A carrier that only a hybrid's own relaxation would trap is missed.", "search": "At the core the learned potential PET-MAD made 66 relaxations, from unlike sites and from random leaps. At each charge of the main search another learned potential relaxed 46 starts. DFT relaxed 25 structures: the lowest of those and some sites picked for their strain or bonding, and at other charges its own lowest and some with a bond opened. The perfect crystal was searched likewise, with 5 in DFT.", "known_errors": "This kind of calculation missed its small check against measurements. In Si, r²SCAN binds neutral O 44% and neutral B 90% more strongly than measured, and neutral Au 53% more weakly, though measurements average over sites. A weaker check of sites, mostly against images of nitride alloys, passed with 9 of 10: in eight cases in GaN, AlN and diamond (four from one experiment) r²SCAN puts the solute on the observed side of the core, as its size alone would, and in GaN it picks the dislocation that gathers more Al, but not the one that gathers more Mg. Binding energies in other hosts, and the charge levels, are unchecked. In 15 repeats, a cell with 1.8 times the atoms changed r²SCAN's binding by 0.025 eV (3%) on average, and by up to 0.08 eV (20%) for a charged dopant in GaAs. In 5, a longer line changed it by 0.016 eV (1%) on average. In 29 random cases, two searches from different seeds, one twice as wide and neither with exchanges of atoms, gave main values within 0.05 eV in 25. For a vacancy and an interstitial in SiC they differed by 0.6 and 0.7 eV (19 and 66%). In 6 cases the energy at some charge differed by over 0.1 eV, so the other charges and the levels are less sure. On 67 bindings in 14 semiconductors, r²SCAN in VASP differed by 0.024 eV (2%) on average, and at most by 0.18 eV (43%), for Cu in InP. That leaves out five in which VASP ended in another spin state, and those in which it gave no value. In 58 tests of r²SCAN, PBEsol and RPBE on small cells, these settings gave forces within 0.5% of those at 600 eV with the default cores.", "charge": {"at_the_core": 0, "in_the_perfect_crystal": 0}, "binding_energy_eV": {"r²SCAN": 0.43, "HSE06": 0.47, "dielectric-dependent r²SCAN hybrid": 0.46}, "by_charge": {"+3": {"r²SCAN at the core": "4 In at 2.21–2.22 Å, 1.0 μB, but not stable while the clean core is neutral, so the core itself may hold these carriers", "r²SCAN in the perfect crystal": "not calculated"}, "+2": {"r²SCAN at the core": "4 In at 2.19–2.27 Å, 0.0 μB, but not stable while the clean core is neutral, so the core itself may hold these carriers", "r²SCAN in the perfect crystal": "leaves holes in a band"}, "+1": {"r²SCAN at the core": "4 In at 2.19–2.27 Å, 1.0 μB, but not stable while the clean core is neutral, so the core itself may hold these carriers", "r²SCAN in the perfect crystal": "not calculated"}, "0": {"r²SCAN at the core": "4 In at 2.19–2.28 Å, 0.0 μB", "r²SCAN in the perfect crystal": "4 In at 2.25 Å, 0.0 μB", "binding_eV": {"r²SCAN": 0.43, "HSE06": 0.47}}, "−1": {"r²SCAN at the core": "not calculated", "r²SCAN in the perfect crystal": "4 In at 2.24 Å, 0.9 μB, and metastable, as freeing carriers to a band gains 0.40 eV"}, "−2": {"r²SCAN at the core": "changes the other dislocation's bonds, probably by passing carriers to it", "r²SCAN in the perfect crystal": "leaves electrons in a band"}}, "charge_levels": {"about": "Transitions between the charges that count, in eV above the perfect crystal's valence edge, so with no shallow, hydrogen-like ones. HSE06 has only the charges that r²SCAN makes stable in or near its gap, at the core or in the crystal. The core's are given only within the window in which the clean core stays neutral, as judged by the clean array's bands and by opening a bond to trap two carriers.", "r²SCAN": {"crystal's_gap": 1.03, "in_the_perfect_crystal": "none found", "window": [0.54, 1.03], "at_the_core": "none found", "binding_eV_with_the_Fermi_level_at_the_window's_ends": [0.44, 0.43]}, "HSE06": {"crystal's_gap": 1.36, "in_the_perfect_crystal": "none found", "window": [0.82, 1.35], "at_the_core": "none found", "binding_eV_with_the_Fermi_level_at_the_window's_ends": [0.48, 0.47]}}, "by_place": {"about": "r²SCAN's binding at each unlike place that it relaxed, with the charge 0 there and in the perfect crystal.", "columns": ["x from the core's middle (Å)", "y", "the clean site's volume (% over the crystal's)", "nearest atoms", "binding (eV)"], "rows": [[-3.8, 3.6, -1.9, "4 In at 2.19–2.28 Å", 0.43], [3.2, 3.6, -2.7, "4 In at 2.18–2.27 Å", 0.41], [-4.7, 0.0, -2.9, "4 In at 2.19–2.28 Å", 0.36], [0.6, 0.0, 0.6, "4 In at 2.22–2.30 Å", 0.12], [-11.2, -10.3, 0.1, "4 In at 2.25 Å", -0.01, "between the dislocations"], [-2.7, -3.3, 7.4, "4 In at 2.28–2.39 Å", -0.83]]}, "structures_in_r²SCAN": {"about": "Of the main states. Atoms are given in Å from the guest, with z along the line, and at the core y normal to {111}. The crystal's nearest neighbours are 2.56 Å apart. A Löwdin charge depends on its basis, and suits only a comparison of the two places.", "clean_core": {"period_ang": 8.35, "in_8.35_ang_of_line": {"rings_of_3_4_5_or_7_atoms": {"5": 4, "7": 8}, "atoms_without_their_four_usual_neighbours": {"In bonded to 1 In and 3 P": 4}}, "shortest_and_longest_bonds_ang": {"In–P": [2.5, 2.69], "In–In": [2.79, 2.79]}, "least_and_greatest_bond_angle_deg": [94, 139]}, "at_the_core": {"ang_from_the_core's_middle": 5.2, "side": "the extra half-plane's (compressed)", "clean_site's_Voronoi_volume_percent_over_the_crystal's": -1.9, "clean_site's_neighbours": {"In": 4}, "nearest_atoms": "4 In at 2.19–2.28 Å", "ang_off_its_site": 0.07, "host_atoms_that_moved_over_0.3_bonds": 0, "Lowdin_charge_e": -0.82, "moment_added_to_the_cell_muB": 0.0, "atoms": ["N 0.00 0.00 0.00", "In -1.00 0.63 -1.84", "In -1.02 0.64 1.84", "In 2.10 0.71 -0.04", "In 0.41 -2.23 0.18", "P -0.68 -3.44 -1.88", "P 2.28 3.27 -0.04", "P 3.46 -0.05 1.99", "P -3.44 -0.17 -2.03", "P -1.22 3.21 2.05", "P -1.22 3.20 -2.07", "P -3.45 -0.17 2.04", "P 3.42 -0.13 -2.10", "P 0.01 -0.16 4.07", "In 2.89 -2.49 1.48", "P 0.00 -0.17 -4.09", "P -0.91 -3.51 2.08"]}, "in_the_perfect_crystal": {"nearest_atoms": "4 In at 2.25 Å", "ang_off_its_site": 0.0, "host_atoms_that_moved_over_0.3_bonds": 0, "Lowdin_charge_e": -0.81, "moment_added_to_the_cell_muB": 0.0, "relaxation_volume_from_the_cell's_pressure_ang3": -25.2, "atoms": ["N 0.00 0.00 0.00", "In 0.00 -2.25 0.00", "In 2.12 0.75 0.00", "In -1.06 0.75 1.84", "In -1.06 0.75 -1.84", "P -1.18 3.33 -2.04", "P -1.18 3.33 2.04", "P 1.18 -3.33 -2.04", "P -3.53 0.00 -2.04", "P -3.53 0.00 2.04", "P 3.53 0.00 -2.04", "P 3.53 0.00 2.04", "P 1.18 -3.33 2.04", "P 2.36 3.33 0.00", "P -2.35 -3.33 0.00", "P 0.00 0.00 4.09", "P 0.00 0.00 -4.09"]}}, "run_times": ["r²SCAN relaxation of the host alone in the dipole's cell, with a search for lower electronic states, in our DFT code (576 atoms): 53 s on one H100.", "a search of a defect's sites and shapes, with the learned potential PET-MAD, 2 runs (576 atoms): 329 to 343 s each on 16 vCPUs (AMD EPYC).", "r²SCAN relaxation of the defect in the dipole's cell, with a search for lower electronic states, in our DFT code, 25 runs (576 atoms): 50 to 398 s each on one H100.", "relaxations with a learned potential, and not DFT, 9 runs (576 atoms): 3 to 11 s each on one shared H100.", "r²SCAN relaxation of the host after the guest has left, in the dipole's cell, with a search for lower electronic states, in our DFT code, 2 runs (576 atoms): 70 to 74 s each on one H100.", "HSE06 single point of the defect in the dipole's cell, with a search for lower electronic states, in our DFT code, 3 runs (576 atoms): 132 to 157 s each on one H100.", "HSE06 single point of the host alone in the dipole's cell, with a search for lower electronic states, in our DFT code (576 atoms): 114 s on one H100.", "r²SCAN relaxation of carriers that the clean core traps, in the dipole's cell, with a search for lower electronic states, in our DFT code (576 atoms): 54 s on one H100.", "HSE06 single point of carriers that the clean core traps, in the dipole's cell, with a search for lower electronic states, in our DFT code (576 atoms): 113 s on one H200.", "r²SCAN relaxation of carriers that the clean core traps, in the dipole's cell, with a search for lower electronic states, in our DFT code (576 atoms): 85 s on one H200.", "dielectric-dependent r²SCAN hybrid single point of the defect in the dipole's cell, with a search for lower electronic states, in our DFT code (576 atoms): 163 s on one H100.", "dielectric-dependent r²SCAN hybrid single point of the host alone in the dipole's cell, with a search for lower electronic states, in our DFT code (576 atoms): 139 s on one H200.", "r²SCAN relaxation of the host alone in the perfect supercell, with a search for lower electronic states, in our DFT code (576 atoms): 46 s on one H100.", "r²SCAN relaxation of the defect in the perfect supercell, with a search for lower electronic states, in our DFT code, 5 runs (576 atoms): 49 to 78 s each on one H100.", "HSE06 single point of the defect in the perfect supercell, with a search for lower electronic states, in our DFT code (576 atoms): 132 s on one H100.", "HSE06 single point of the host alone in the perfect supercell, with a search for lower electronic states, in our DFT code (576 atoms): 111 s on one H200.", "dielectric-dependent r²SCAN hybrid single point of the defect in the perfect supercell, with a search for lower electronic states, in our DFT code (576 atoms): 168 s on one H100.", "dielectric-dependent r²SCAN hybrid single point of the host alone in the perfect supercell, with a search for lower electronic states, in our DFT code (576 atoms): 148 s on one H200."]}